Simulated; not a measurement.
{"formula": "CsGaSe3", "space_group": "P2_1/c", "property": "point defect", "of": {"defect": "Ga vacancy"}, "method": {"name": "r²SCAN+rVV10 supercell at one k-point, searched from several starting structures in PBEsol, corrected for its size, and set against HSE06's band edges", "program": "VASP 6.6.1, with our DFT code for the band edges and the permittivity, and pydefect 0.10.1 for the correction"}, "notes": ["Charges from +3 to −3 were calculated, in a supercell of 60 atoms whose images lie 11.4 Å apart. There, at one mean-value k-point, away from Γ, VASP relaxed 22 defect structures with PBEsol, and then, with r²SCAN+rVV10, the best at each charge that the defect held. A relaxation stops, often at its first step in the second functional, once it is predicted to gain under 4 meV more in the first or 8 meV in the second, and that gain is counted. One that runs out of steps may have up to 50 meV left. The size correction (after Kumagai and Oba) uses a static permittivity of 6.8 to 10.6 by axis.", "The remaining notes are on the crystal's structure and ground state.", "The gap in r²SCAN+rVV10 is typically 20 to 30% too narrow, by our tests."], "caution": "Some of these results are doubtful; see the notes after them.", "values": {"host_band_gap_eV": 2.73, "stable_charges": [1, 0, -1], "further_charges_may_be_stable": true, "transition_levels": [{"charges": "+1/0", "above_valence_band_eV": 0.82, "below_conduction_band_eV": 1.91}, {"charges": "0/-1", "above_valence_band_eV": 0.85, "below_conduction_band_eV": 1.88}], "formation_energy_with_fermi_level_at_valence_band_top_eV": {"+1": 0.45, "0": 1.27, "-1": 2.13}, "formation_energy_with_fermi_level_in_mid_gap_eV": 0.76, "growth_for_these_energies": {"favours_the_defect": "most", "chemical_potentials_from_elements_at_0_K_eV": {"Ga": -2.06}, "in_equilibrium_with": ["elemental Se", "solid CsGaSe₂ from Alexandria", "solid CsSe₄ from the Materials Project"]}, "opposite_growth": {"chemical_potentials_from_elements_at_0_K_eV": {"Ga": -1.79}, "in_equilibrium_with": ["elemental Se", "solid CsGaSe₂ from Alexandria", "solid CsGa₃Se₅ (structure by analogy)"], "adds_to_formation_energy_eV": 0.26}, "unpaired_electrons": {"+1": 0, "0": 1, "-1": 0}, "capture_of_a_carrier": {"charge_before": 0, "captures": "electron", "zero_phonon_line_eV": 1.88, "relaxation_energy_eV": 0.79, "mean_phonon_energy_meV": 16, "huang_rhys_factor": 48.4, "classical_barrier_to_nonradiative_capture_eV": 0.37, "emission_peak_if_radiative_eV": 1.08, "emission_width_at_300_K_eV": 0.48}}, "structure": {"cell": {"a": 7.633, "b": 12.934, "c": 6.677, "beta": 105.87}, "sites": [["Cs", "4e", 0.2432, 0.0803, 0.2081], ["Ga", "4e", 0.321, 0.7268, 0.3588], ["Se", "4e", 0.0508, 0.6757, 0.8632], ["Se", "4e", 0.2112, 0.5747, 0.153], ["Se", "4e", 0.5025, 0.6702, 0.6908]], "relaxed_in": "r²SCAN+rVV10", "starting_structure": "a measured one from the Crystallography Open Database"}, "ground_state": {"method": "r²SCAN+rVV10", "program": "our DFT code", "energy_above_hull_meV_per_atom": 5, "magnetic_order": "none"}, "notes_on_the_results": {"notes": ["Aligned by the mean electrostatic potential, HSE06's valence-band top lies 0.34 eV below r²SCAN+rVV10's, and its conduction-band bottom 0.34 eV above r²SCAN+rVV10's, whose gap is 2.05 eV with the supercell's settings. Unless it is said below, a deep level stays put while those edges move, so its depth changes by that edge's shift.", "At a charge of +1, one Se atom nearby moves 1.9 Å, and then has 2 Se at 2.35 Å, while one other Se atom moves 1.0 Å, and 4 atoms have between them formed 2 Se–Se bonds of 2.37 to 2.41 Å. At a charge of 0, with one unpaired electron and 87% of the atoms' spin on two Se, one Se atom nearby moves 1.6 Å towards the site, and then has 2 Se at 2.40 to 2.44 Å, while one other Se atom moves 1.0 Å towards the site. At a charge of −1, one Se atom nearby moves 1.6 Å towards the site, and then has 3 Se at 2.42 to 2.78 Å. At a charge of −3, its 4 nearest Se (at first 2.38 to 2.42 Å away) move by 0.2 to 0.6 Å outwards, and two Se have formed a bond of 2.86 Å.", "These energies put the crystal 5 meV per atom above its competing phases of other formulas, which is within the functional's error, so it is taken as level with them, which narrows the chemical potentials' range or fixes them.", "At a charge of 0 the defect can capture an electron from the conduction-band bottom, which frees 1.88 eV. The atoms then move, by 8.0 amu^½ Å in mass-weighted distance, and give 0.79 eV to phonons, so the emission peaks at 1.08 eV. Of that relaxation, 0.14 eV is the correction for the cell's size, mostly for the ions' polarisation beyond it. The motion and its forces are only those within the cell. By the forces that set off that motion, the phonons' mean energy is 16 meV, and so the Huang–Rhys factor is 48. That makes the band 0.27 eV wide at half its height in the cold, and 0.48 eV at 300 K. The two states' parabolas cross 0.37 eV up, which is the classical barrier to capture without light. Any error in HSE06's gap passes into these energies. Stiff modes rule the phonons' mean energy, so the Huang–Rhys factor is a lower bound. The electron is taken from its band's edge, though by this method it first traps itself in this crystal, by 0.93 eV, which would lower the zero-phonon line by as much. In our tests in GaN, this method's emission peaks were 0.15 to 0.9 eV too low.", "At a charge of −3, but for the move of the conduction-band bottom to HSE06's, electrons are bound hardly more deeply than in the perfect crystal, if at all, and may lie on the host. So that charge isn't counted. Two or more of the vacancy's holes can bond the anions around it in many ways, and the search began from few of those. In our tests on cations' vacancies a wider one lowered some states by over 1 eV, and changed the stable charges of 25 of 38, mostly by adding a positive one low in the gap. So at the charges that hold that many holes the energy may be too high, and a stable charge or a level may be missing or wrong. Whether a charge more negative than −1 is stable isn't known, since that turns on an energy that this method can't give.", "These numbers aren't settled, and are only for information. With the Fermi level at the valence-band top, the formation energy came out at 4.40 eV at a charge of −2 and 6.47 eV at −3. Counted from the valence-band top, the runs put the level (−1/−3) at 2.17 eV.", "With the Fermi level less than 0.60 eV below the conduction-band bottom its energy is below zero, so it would form until it had pushed the Fermi level back.", "The charge 0 is stable by only 0.02 eV, which is within this method's error, so it may not be stable at all. Only the nearest neighbours are listed, so longer bonds may be left out. HSE06 often makes so wide a gap too narrow, by a few tenths of an eV or, in the widest, by over 2 eV, so levels may lie further from one edge or both than is given, and one just inside the true gap may be missed. The edges' error also passes into the formation energies of charged states, and of those with a shallow or localised carrier."], "on_the_method": {"known_error": "This sort of defect wasn't checked systematically, but donors' levels deeper than 0.1 eV were 0.4 eV from measured ones on average, and anion vacancies' 0.6 eV; formation energies were 0.5 eV off for Schottky and Frenkel pairs, nearly all in halides, and a like calculation of neutral oxygen vacancies was 0.8 eV off."}}, "run_times": {"this_property": ["Our DFT code, r²SCAN single point (20 atoms, 20 k-points): 20 s on 4 vCPUs (AMD EPYC).", "Our DFT code, r²SCAN single point (20 atoms, 60 k-points): 9 s on 16 vCPUs (AMD EPYC).", "Our DFT code, r²SCAN single point with band energies, 4 runs (20 atoms): from 15 s (20 k-points, bands at 27 k-points) to 37 s (40 k-points, bands at 4 k-points) on 16 vCPUs, summing to 91 s.", "Our DFT code, HSE06 single point with band energies (20 atoms, 18 k-points, bands at 3 k-points): 3.3 min on 32 vCPUs (Intel Xeon).", "Our DFT code, r²SCAN DFPT Γ-point phonons, permittivity and Born charges with their ground state (20 atoms, 32 k-points, further k-points of its own for the field's response): 3.2 min on 16 vCPUs (Intel Xeon).", "pydefect, finite-size charge corrections, 25 runs: 2 to 3 s each on 4 vCPUs, summing to 54 s.", "Its runs, timed or not, include those on the perfect crystal, and any on an element, but not those behind its hull of competing phases."]}}